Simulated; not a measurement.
{"formula": "Sr2NiScPO3", "space_group": "P4/nmm", "property": "Bader charges", "method": {"name": "r²SCAN, with Bader's analysis of the density", "program": "our DFT code", "known_error": "In our tests on over 100 crystals, our DFT code's and VASP's mean charges of an element differed by 0.01 e in the median, and by about 0.3 e at most, in perchlorates, where our DFT code's match a calculation with all the electrons."}, "notes": ["Sites are numbered by element in the order of the structure's list, and are given only where an element's atoms differ by 0.05 e or more.", "A Bader charge is not an oxidation state: in a salt it's usually smaller, and in an alloy it also counts how the atoms share the space.", "Our own script averages the atoms' charges, and gives any maximum of the density on a bond between two like atoms of a non-metal or metalloid to those atoms.", "Electrons between the atoms, as in an electride, count as an atom's unless the density has a maximum there."], "values": {"mean_charges_e": {"Sr": 1.55, "Ni": 0.1, "Sc": 1.99, "P": -0.84, "O": -1.45}, "charges_of_unlike_sites_e": {"Sr1": 1.52, "Sr2": 1.59}, "mean_basin_volumes_Å3": {"Sr": 17.1, "Ni": 12.8, "Sc": 8.6, "P": 22.5, "O": 15.3}}, "structure": {"origin_choice": 2, "cell": {"a": 4.032, "c": 15.245}, "sites": [["Sr", "2c", 0.25, 0.25, 0.1766], ["Sr", "2c", 0.25, 0.25, 0.4111], ["Ni", "2a", 0.75, 0.25, 0], ["Sc", "2c", 0.25, 0.25, 0.699], ["P", "2c", 0.25, 0.25, 0.9333], ["O", "2c", 0.25, 0.25, 0.5691], ["O", "4f", 0.75, 0.25, 0.2789]], "relaxed_in": "r²SCAN", "starting_structure": "a calculated one from the Open Quantum Materials Database"}, "ground_state": {"method": "r²SCAN", "program": "our DFT code", "energy_above_hull_meV_per_atom": 0, "magnetic_order": "none"}, "run_times": {"this_property": ["Our DFT code, r²SCAN single point with Bader charges (16 atoms, 392 k-points): 35 s on 4 vCPUs (AMD EPYC)."]}}